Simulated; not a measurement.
{"formula": "Sr4ZnGa3", "space_group": "Imm2", "property": "relaxed structure and formation energy", "method": {"name": "r²SCAN", "program": "dft", "known_error": "On alloys and other crystals with few anions or none in our tests, it missed measured formation enthalpies by 0.05 eV per atom and volumes by 1.5% on average. Its competing phases and elements may have used any of our builds. Put on one zero, their energies agreed within 0.13 meV per atom in nine of ten, but about one magnetic run in fifty ended in another state."}, "notes": ["A learned potential took the relaxation's first steps, and DFT finished it. No distortion of lower symmetry was looked for, except any that an order of spins or orbitals brings, so the crystal may be unstable against one.", "The hull is built from a list of measured and predicted phases of these elements, in the same method. Most of those were relaxed by a learned potential and then loosely by DFT, which in a few left the potential's cell as it was.", "The states at the Fermi level are averaged over about 0.1 eV.", "A label such as Sr1 counts that element's sites, in the structure's order.", "The formation energy is relative to fcc Sr (ferromagnetic in r²SCAN, unlike the real metal; the moments lower that metal by about 8 meV per Sr atom), hcp Zn and α-Ga."], "values": {"formation_energy_eV_per_atom": -0.391, "energy_above_hull_meV_per_atom": 42, "cohesive_energy_eV_per_atom": 2.54, "band_gap_eV": 0.0, "states_at_fermi_level_per_eV_per_atom": 0.9, "unenhanced_sommerfeld_coefficient_mJ_per_K2_per_mol_of_atoms": 2.11, "density_g_per_cm3": 4.17, "volume_Å3_per_atom": 31.12, "magnetic_order": "none", "dimensions_of_bonding": 3, "is_polar": true, "nearest_neighbours_Å": {"Ga–Ga": 2.65, "Zn–Ga": 2.68, "Sr–Zn": 3.24, "Sr–Ga": 3.28}, "neighbours": {"Sr1": "3 Ga (2 at 3.28 and 1 at 3.57 Å), 4 Zn at 3.41 Å and 6 Sr (4 at 4.15 and 2 at 4.17 Å)", "Sr2": "6 Ga (2 at 3.34 and 4 at 3.37 Å), 1 Zn at 3.71 Å and 6 Sr (2 at 4.03 and 4 at 4.15 Å)", "Sr3": "2 Zn at 3.24 Å, 5 Ga (4 at 3.39 and 1 at 3.52 Å) and 6 Sr (4 at 4.11 and 2 at 4.17 Å)", "Sr4": "7 Ga (2 at 3.35, 4 at 3.37 and 1 at 3.58 Å) and 6 Sr (2 at 4.03 and 4 at 4.11 Å)", "Zn": "2 Ga at 2.68 Å (121° apart) and 7 Sr (2 at 3.24, 4 at 3.41 and 1 at 3.71 Å)", "Ga1 and Ga2": "2 Ga at 2.65 Å (115° apart) and 7 Sr at 3.34 to 3.57 Å", "Ga3": "2 Zn at 2.68 Å (121° apart) and 7 Sr (2 at 3.28, 4 at 3.39 and 1 at 3.58 Å)"}, "lowest_mixture_of_other_formulas": [{"formula": "Sr8Ga7", "space_group": "P2_13", "share_of_atoms": 0.804, "formation_energy_eV_per_atom": -0.481, "structure_is_from": "the Materials Project"}, {"formula": "SrZn2", "space_group": "Imma", "share_of_atoms": 0.161, "formation_energy_eV_per_atom": -0.246, "structure_is_from": "the Materials Project"}, {"formula": "SrZn", "space_group": "Pnma", "share_of_atoms": 0.036, "formation_energy_eV_per_atom": -0.201, "structure_is_from": "the Materials Project"}], "energy_above_that_mixture_meV_per_atom": 42}, "structure": {"cell": {"a": 4.458, "b": 4.668, "c": 23.932}, "sites": [["Sr", "2a", 0, 0, 0], ["Sr", "2a", 0, 0, 0.391], ["Sr", "2b", 0, 0.5, 0.1442], ["Sr", "2b", 0, 0.5, 0.7505], ["Zn", "2a", 0, 0, 0.546], ["Ga", "2a", 0, 0, 0.851], ["Ga", "2b", 0, 0.5, 0.2913], ["Ga", "2b", 0, 0.5, 0.6008]], "relaxed_in": "r²SCAN", "before_relaxation": {"source": "a calculated one, made by putting other elements into a structure from the Materials Project or the Crystallography Open Database and relaxing it with the learned potential PET-OMat", "space_group": "Imm2", "cell": {"a": 4.492, "b": 4.705, "c": 24.04}, "sites": [["Sr", "2a", 0, 0, 0], ["Sr", "2a", 0, 0, 0.3912], ["Sr", "2b", 0, 0.5, 0.1448], ["Sr", "2b", 0, 0.5, 0.7512], ["Zn", "2a", 0, 0, 0.5457], ["Ga", "2a", 0, 0, 0.8514], ["Ga", "2b", 0, 0.5, 0.2915], ["Ga", "2b", 0, 0.5, 0.6013]]}}, "notes_on_the_results": {"notes": ["Another structure of this formula, one from Alexandria in space group Pmm2, lies 8 meV per atom below the crystal. That structure has a formation energy of −0.399 eV per atom and 31.1 Å³ per atom, and is listed with 8 atoms in its primitive cell. On its own mesh of k-points, that structure's gap is zero in r²SCAN.", "No lower state came from starting with parallel or opposed spins."]}, "run_times": {"relaxation_and_ground_state": ["The learned potential PET-MAD, first guess at the structure, which DFT may not use (8 atoms): 14 s on 4 vCPUs (Intel Xeon).", "r²SCAN single point, 9 runs (8 atoms): from 8 s (128 k-points, light settings) to 1.9 min (128 k-points, spin-polarised, light settings) on 4 vCPUs, summing to 8.7 min.", "r²SCAN single point (8 atoms, 432 k-points): 3 s on one H100 GPU.", "r²SCAN single point, 2 runs (8 atoms, 128 k-points, spin-polarised, light settings): 10 to 15 s each on 16 vCPUs (AMD EPYC).", "r²SCAN relaxation (8 atoms, 144 k-points, 6 steps): 13 s on 16 vCPUs (AMD EPYC).", "r²SCAN single point with band energies (8 atoms, 200 k-points, bands at 147 k-points): 22 s on 16 vCPUs (AMD EPYC).", "Together these used 52 vCPU-minutes and 3 s of an H100."]}}